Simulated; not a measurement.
{"formula": "Y2Cu(SO4)2(TeO3)2", "space_group": "P-1", "property": "refractive index and optical absorption", "method": {"name": "r²SCAN by independent particles, moved to HSE06's gap, without excitons, local fields, phonons or spin–orbit coupling", "program": "dft", "known_error": "We have no test on magnets, and in our tests on 54 other crystals with direct gaps over 1.2 eV, it missed the refractive index measured below the gap by 3% on average."}, "notes": ["The onsets share the error of HSE06's gap. In our tests on nine magnetic oxides of copper, HSE06's gap was always wider than the measured one, by 1.4 eV on average.", "The remaining notes are on the crystal's structure and ground state.", "r²SCAN can choose the wrong magnetic order, or give one to a crystal that really has none."], "caution": "Some of these results are doubtful; see the notes after them.", "structure": {"cell": {"a": 5.163, "b": 7.848, "c": 8.132, "alpha": 62.34, "beta": 74.1, "gamma": 85.29}, "sites": [["Y", "2i", 0.0677, 0.2505, 0.5206], ["Cu", "1a", 0, 0, 0], ["Te", "2i", 0.4923, 0.728, 0.1528], ["S", "2i", 0.2565, 0.7461, 0.7507], ["O", "2i", 0.147, 0.5843, 0.7393], ["O", "2i", 0.1412, 0.7438, 0.9368], ["O", "2i", 0.1772, 0.9212, 0.5934], ["O", "2i", 0.2527, 0.928, 0.1562], ["O", "2i", 0.2539, 0.5602, 0.3885], ["O", "2i", 0.2707, 0.1863, 0.7568], ["O", "2i", 0.4477, 0.2607, 0.2861]], "relaxed_in": "r²SCAN", "starting_structure": "a measured one from the Crystallography Open Database"}, "values": {"refractive_index_at_long_wavelengths": 1.77, "electronic_permittivity": 3.14, "refractive_index_at_589_nm": 1.79, "refractive_index_at_589_nm_by_polarisation": {"at 34° from c": 1.74, "at 56° from b": 1.81, "at 8° from a": 1.83}, "birefringence_at_long_wavelengths": 0.085, "birefringence_at_589_nm": 0.093, "abbe_number": 56, "onset_of_direct_absorption_at_1_per_μm_eV": 4.69, "onset_above_band_gap_eV": 0.34, "onset_of_direct_absorption_at_10_per_μm_eV": 6.55, "direct_absorption_at_589_nm_per_μm": 0, "efficiency_of_an_ideal_solar_cell_0.5_μm_thick_by_direct_absorption_percent": 0.0}, "ground_state": {"method": "r²SCAN", "program": "dft", "energy_above_hull_meV_per_atom": 0, "magnetic_order": "antiferromagnetic"}, "notes_on_the_results": {"notes": ["Every transition is moved up by 2.68 eV, which makes the least direct gap 4.37 eV, as in HSE06. The band gap in HSE06 is 4.35 eV, and without phonons nothing is absorbed between the two.", "The transition across r²SCAN's least direct gap is forbidden or nearly so: its Kane energy 2|p|²/m is under 0.01 eV. No transition at that point up to 3.0 eV higher has a mean Kane energy of 1 eV.", "Direct absorption that is under 1 per μm, but can still matter in a thick piece, begins at the least direct gap of 4.37 eV.", "Some polarisation reaches 1 per μm at 4.68 eV, but from 4.81 to 5.46 eV none does, and only at 6.81 eV do they all.", "Up to 11 eV, the mean ε₂, smoothed, has peaks of 0.18 at 4.7 eV, 0.74 at 6.7 eV and 3.1 at 8.5 eV.", "The shift exceeds the gap that it corrects, so the strength of the absorption near the edge is uncertain. Where that absorption is strong, the index is uncertain too, even at long wavelengths. In a magnet one shift for all transitions is crude, and those within an ion's own shell, which colour many such crystals, are missing. If p, d or f levels of Te form a band edge, spin–orbit coupling mixes them, which can brighten a weak or forbidden transition, though not one that parity forbids, and can shrink the spread between polarisations.", "A weaker band lies below the main absorption, and the onset at 1 per μm may be either's.", "The remaining notes are on the crystal's structure and ground state.", "Without a U, the gap in r²SCAN of a compound with moments on an open d shell can be several times too narrow."]}, "run_times": {"this_property": ["HSE06 single point with band energies (42 atoms, 18 k-points, bands at 2 k-points, spin-polarised): 5.9 min on 32 vCPUs (AMD EPYC).", "r²SCAN single point with independent-particle optics, 2 runs (42 atoms, 80 k-points, spin-polarised): 67 s (1 k-point for the optics, 79 empty bands) and 16 min (142 empty bands) on 16 vCPUs (AMD EPYC).", "Together these used 7.7 vCPU-hours."]}}